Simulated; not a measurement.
{"formula": "Pr2GeBr2", "space_group": "P-3m1", "property": "band gap", "method": {"name": "HSE06, without phonons or spin–orbit coupling", "program": "our DFT code", "known_error": "In our tests on six semiconductors with 4f electrons in the core, HSE06's gap was narrower than the measured one, mostly an edge of absorption, by 0.35 eV on average and by up to 0.6."}, "notes": ["Real 4f levels can lie within the gap, and absorb light below it.", "The remaining notes are on the crystal's structure and ground state.", "Pr is calculated as trivalent, with its 4f electrons held in the core, so their moment and levels are left out. Its PAW file is pslibrary's, regenerated with an added f projector that was set by agreement with VASP."], "structure": {"cell": {"a": 4.317, "c": 9.927}, "sites": [["Pr", "2d", "1/3", "2/3", 0.1694], ["Ge", "1a", 0, 0, 0], ["Br", "2d", "1/3", "2/3", 0.6514]], "relaxed_in": "r²SCAN+rVV10", "starting_structure": "a calculated one, made by putting other elements into a structure from the Materials Project or the Crystallography Open Database and relaxing it with the learned potential PET-OMat"}, "values": {"band_gap_eV": 0.43, "gap_type": "indirect", "valence_top_at": "Γ", "conduction_bottom_at": "M", "least_direct_gap_eV": 0.72, "least_direct_gap_at": "M"}, "ground_state": {"method": "r²SCAN+rVV10", "program": "our DFT code", "energy_above_hull_meV_per_atom": 0, "band_gap_eV": 0.26, "magnetic_order_without_4f_moments": "none"}, "run_times": {"this_property": ["Our DFT code, HSE06 single point with band energies, 2 runs (5 atoms, 144 k-points): 83 s (bands at 4 k-points) and 2.2 min (bands at 6 k-points) on 16 vCPUs (Intel Xeon)."]}}